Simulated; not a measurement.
{"formula": "Sn3GeO5", "space_group": "P2_1", "property": "barrier to an ion's migration", "of": {"ion": "Sn", "charge": 2, "mechanism": "interstitial", "path": "the easiest"}, "method": {"name": "r²SCAN in a supercell, on paths from nudged elastic bands in the learned potential PET-OMat", "program": "The DFT code, with UPET 0.3.1 and ASE 3.30 for the paths", "known_error": "For insulators' own interstitials we have compared only four barriers with measurements, and plain r²SCAN was 0.2 to 0.4 eV too low for F in three fluorites, and 0.06 for Ag in AgBr."}, "notes": ["The barrier is the least energy, above the lowest form of one isolated interstitial, at which the hops that were found join into an endless path. The energy to make the interstitial, its binding to other defects, and zero-point motion are left out.", "The potential's own figures and the hops' lengths come from structures that the learned potential PET-OMat relaxed and DFT didn't. The potential was trained on PBE, and has no notion of charge.", "Within one search, any second potential only recalculates the energies, with no atom moved, and its figures aren't given here.", "An element's sites are numbered in the order in which the structure lists them.", "The search follows a limited number of forms and hops, and can miss a lower path.", "Fixed settings of the search for hops, unless a run says otherwise: BFGS relaxes the defect's forms to 0.015 eV/Å or for 150 steps, whichever comes first. Each hop is first relaxed halfway along, in up to 5 of the roomiest ways past the atoms in between. Only hops that may bear on a barrier, and a few more, get a band, by one of those ways. Another way gets one only if its middle lies below that band's top, so a lower way can be missed. A band starts with 5 to 9 images between its ends, and has springs of 1 eV/Å² and the improved tangent. FIRE moves it to 0.3 eV/Å or for 25 steps, and then, with its top image climbing and looser limits for the others, to 0.04 eV/Å or for 80 steps. A band that passes a resting place is split there. A top image that hasn't settled is then moved on its own, by BFGS. A hop is given up if its ends relax to other places, if over 0.12 eV/Å is left on its top image, or if an atom jumps over 2.2 Å between images. In a larger cell BFGS relaxes each form and saddle to 0.01 eV/Å or for 110 steps, with a saddle kept from moving along its unstable mode, or along its band if none is found. It counts as lost there if its fastest atom's distance to one of its 4 nearest neighbours changes by over 0.3 Å. Any band still running 120 minutes into the search is stopped, and so is any relaxation at 180 minutes.", "Fixed settings of the denser bands in PET-OMat: up to 12 hops that still have no saddle, and may decide the easiest path or the barrier that was asked for, get such bands from two starts, and keep the lower. Those have 7 to 35 images between their ends, whatever number the run has set, and springs of 5 eV/Å². FIRE moves them whole for up to 250 steps, and only then do their top images climb, by BFGS. They are given up 220 minutes into the search, and in this potential the search's other two limits on time are 180 minutes longer than usual.", "Fixed settings of DFT's correction of a hop: it takes up to 10 quasi-Newton steps, which start from the potential's force constants and move no atom over 0.2 Å. They end once the next is predicted to change the energy by under 0.02 eV, or 0.06 after the last that is allowed, and that change is added. A saddle whose first forces reach 0.15 eV/Å (rms) is also tested by a step off it, if any step is left.", "The values leave out spin–orbit coupling.", "The remaining notes are on the crystal's structure and ground state.", "The gap in r²SCAN is typically 20 to 30% too narrow, by our tests."], "structure": {"cell": {"a": 5.392, "b": 10.031, "c": 5.498, "beta": 93.49}, "sites": [["Sn", "2a", 0.0002, 0, 0.0042], ["Sn", "2a", 0.0592, 0.7475, 0.5074], ["Sn", "2a", 0.4724, 0.2474, 0.0554], ["Ge", "2a", 0.4535, 0.0237, 0.5594], ["O", "2a", 0.1711, 0.6674, 0.8574], ["O", "2a", 0.2388, 0.5762, 0.3614], ["O", "2a", 0.2818, 0.0888, 0.799], ["O", "2a", 0.3212, 0.094, 0.2869], ["O", "2a", 0.4235, 0.8492, 0.5583]], "relaxed_in": "r²SCAN", "starting_structure": "a calculated one from the Open Quantum Materials Database"}, "values": {"barrier_eV": 0.31, "path_crosses_the_crystal": "along [1 0 −1]", "hops_calculated_in_DFT": [{"between": "form A and form B", "atoms_move_by_Å": [1.73, 1.22], "saddle_above_the_lowest_form_eV": 0.31}, {"between": "form A and form B", "atoms_move_by_Å": [2.4, 2.17, 1.25], "saddle_above_the_lowest_form_eV": 0.31}], "energy_above_the_lowest_form_eV": {"form A": 0.0, "form B": 0.22, "form C": 0.41}, "neighbours_of_the_ion_that_moves_farthest": {"at_the_limiting_saddle": "2 O at 2.10 to 2.34 Å, 2 more O at 2.59 to 2.92 Å and 1 Ge at 2.92 Å", "nearest_other_atom_there": "Sn at 2.89 Å", "nearest_O_there_had_they_not_moved": "1.79 to 2.45 Å", "nearest_O_when_it_is_on_its_lattice_site": "4 at 2.11 to 2.39 Å"}, "by_the_learned_potential_alone": {"barrier_without_size_correction_eV": 0.51, "energies_along_the_limiting_hop_without_size_correction_eV": [0.0, 0.07, 0.2, 0.33, 0.41, 0.5, 0.46], "limiting_hop_bows_by_Å": 0.5}}, "ground_state": {"method": "r²SCAN", "program": "dft", "energy_above_hull_meV_per_atom": 90, "magnetic_order": "none"}, "notes_on_the_results": {"notes": ["The supercell has 72 atoms and repeats every 11.0 Å, with the crystal's lattice held. The interstitial is made by adding Sn²⁺, against a uniform background charge, so no polaron goes with it. PET-MAD was tried first, but didn't reach the saddle of a hop that might decide the barrier.", "As the potential relaxes it in this supercell, without DFT, the interstitial can rest in several forms. Form A is a pair of Sn atoms 2.89 Å apart, in place of one on a site of Sn2. Form B, which is 0.46 eV higher, is at (0.30, 0.86, 0.24), with 2 O at 2.15 to 2.27 Å, 1 more O at 2.90 Å, 1 Ge at 2.92 Å and 3 Sn at 2.88 to 2.94 Å. Form C, which is 0.64 eV higher, is at (0.31, 0.35, 0.71), with 2 O at 2.30 to 2.34 Å, 2 Ge at 2.91 to 3.37 Å and 3 Sn at 2.86 to 3.01 Å. Form D, which is 0.67 eV higher, is a pair of Sn atoms 2.85 Å apart, in place of one on a site of Sn1.", "The barrier isn't corrected for the strain between the defect and its periodic copies, which is often worth 0.1 eV. The potential's correction, from a cell of 288 atoms (18.0 Å), wasn't applied, since the potential misses r²SCAN's energy for a form or saddle here by over 0.2 eV. With the larger cell's energies, the potential's own barrier would go from 0.51 to 0.31 eV. No elastic band was run there, and its forms and saddles were only relaxed again, so one of them may have turned into another. By a sum over point charges, the charge's interaction with its copies makes the barrier too low by about 0.7 eV divided by the static permittivity, which wasn't calculated.", "On the potential's interstitial and saddle, r²SCAN found forces of 0.36 eV/Å (rms). Relaxing them in r²SCAN moved atoms by up to 0.38 Å. That took 6 steps for the interstitial and 8 steps for the saddle.", "Of 40 candidate hops, the potential has a finished band for 29. The search dropped 4 of the 40 beforehand, for lying over about 5 eV halfway or for sliding to another resting place. With no correction for the cell's size, it has the limiting hop's top at 0.50 eV. The lowest hops that this calculation left to the potential are one from form B to form D, of 1.17 Å in the ac plane, with its top at 0.67 eV; one from form A to form D, in which 4 atoms move, but not in step, by 2.38, 2.17, 1.25 and 1.17 Å, at 0.68 eV; one from form A to form C, in which 3 atoms move together, by 2.89, 2.82 and 1.25 Å, at 0.89 eV. Those with no finished band include one from form D to form D, in which 3 atoms move, by 3.01, 1.89 and 1.17 Å, whose roughly relaxed middle lies at 0.82 eV (though its saddle is probably over 1.09).", "No barrier is given for all three directions, since DFT didn't settle the saddle in 10 steps from the learned potential's structure."]}, "run_times": {"this_property": ["The learned potential PET-MAD, relaxations and nudged elastic bands for an interstitial's hops, then single points of the smaller cell in PET-OMat (73 atoms, at least 11 paths, minima and saddles relaxed again with 289 atoms): 62 min on 16 vCPUs (Intel Xeon).", "The learned potential PET-OMat, relaxations and nudged elastic bands for an interstitial's hops, then single points of the smaller cell in PET-MAD (73 atoms, at least 29 paths, minima and saddles relaxed again with 289 atoms): 2.7 h on 16 vCPUs (AMD EPYC).", "The learned potential PET-OMat, finite-difference Hessian to precondition DFT's steps, 5 runs (73 atoms): 55 to 60 s each on 4 vCPUs (AMD EPYC), summing to 4.8 min.", "r²SCAN single point, 30 runs (73 atoms, 1 k-point, charged cell): 13 to 59 s each on 4 vCPUs, summing to 21 min.", "Together these used 62 vCPU-hours."]}}